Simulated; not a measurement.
{"formula": "NbFeSb", "space_group": "F-43m", "property": "relaxed structure and ground state", "method": {"name": "BLYP", "program": "dft", "in_general": "The crystal is relaxed with density functional theory in a plane-wave PAW code, using BLYP, a GGA functional, with spin. DFT starts from a learned potential's guess (PET-MAD or PET-OMat) where that lies near the starting structure, and from the starting structure too where the guess goes far. A few collinear magnetic orders are tried wherever a moment survives, and the relaxation keeps the starting symmetry unless such an order lowers it. All this is at 0 K, for perfectly ordered crystals, without zero-point energy, spin–orbit coupling, a Hubbard U or long-range dispersion forces."}, "values": {"volume_Å3_per_atom": 18.44, "density_g_per_cm3": 8.12, "formation_energy_eV_per_atom": -0.26, "band_gap_eV": 0.53, "least_direct_gap_eV": 1.1, "magnetic_order": "none"}, "structure": {"cell": {"a": 6.048}, "sites": [["Nb", "4a", 0, 0, 0], ["Fe", "4c", 0.25, 0.25, 0.25], ["Sb", "4b", 0.5, 0.5, 0.5]], "relaxed_in": "BLYP", "starting_structure": "a calculated one from the Materials Project", "before_relaxation": {"space_group": "F-43m", "cell": {"a": 5.941}, "sites": [["Nb", "4a", 0, 0, 0], ["Fe", "4c", 0.25, 0.25, 0.25], ["Sb", "4b", 0.5, 0.5, 0.5]]}}, "notes_on_the_results": {"notes": ["Relaxed NbFeSb: space group F-43m, 3 atoms in the primitive cell, 18.44 Å³ per atom, 8.12 g/cm³", "Neighbours: Nb has 4 Fe at 2.62 Å and 6 Sb at 3.02 Å. Fe has 4 Nb at 2.62 Å and 4 Sb at 2.62 Å. Sb has 4 Fe at 2.62 Å and 6 Nb at 3.02 Å.", "Formation energy: −0.260 eV per atom, from bcc Nb (space group Im-3m), ferromagnetic bcc Fe (space group Im-3m) and rhombohedral Sb (space group R-3m).", "Magnetism: no moments survive from a start with parallel spins.", "Band gap (BLYP): 0.53 eV, indirect, from L to X. The least direct gap is 1.10 eV, at X."]}, "run_times": {"this_calculation": ["BLYP single point, 3 runs (3 atoms): from 5 s (9×9×9 k-mesh) to 6 s (864 k-points) on 4 vCPUs, summing to 17 s.", "BLYP relaxation (3 atoms, 7×7×7 k-mesh, 5 steps): 6 s on 4 vCPUs (AMD EPYC).", "BLYP single point with band energies, 2 runs (3 atoms, 432 k-points): 3 s (bands at 19 k-points) and 6 s (bands at 85 k-points) on 4 vCPUs (AMD EPYC).", "Together these used 2.1 vCPU-minutes."]}}